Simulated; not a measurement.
{"property": "local vibrational modes of a defect", "host": "zinc-blende CdTe", "formula": "CdTe", "defect": "Na on a site of Cd paired with Na on a site of Cd", "symbol": "Na_Cd–Na_Cd", "charge": "0", "space_group_of_the_host": "F-43m", "series": ["Local modes of Na on a site of Cd paired with another defect, in zinc-blende CdTe", "Local modes of Na_Cd–Na_Cd in zinc-blende CdTe, by charge", "Local modes of Na_Cd–Na_Cd(0) across hosts"], "method": "Every value is calculated by DFT, and not measured, in the plane-wave PAW program VASP 6.6.1, and is in the meta-GGA r²SCAN unless it's under another method's name. The cell has 64 sites, on the lattice of r²SCAN in our DFT code, with a shifted 2×2×2 k-mesh, a cutoff of 500 eV and the PAW files Cd_GW, Na_pv and Te_GW. Each run began with a rough one in PBEsol. The form and spin that it starts from were the lowest at this charge in HSE06, in a search of many sites, shapes and spins in our DFT code, on an earlier build, in which this charge is stable for some Fermi levels. That leaves out states whose carrier spreads into the host's bands. Such a search misses a lower form in about 4% of cases. r²SCAN relaxed that start, and moved each light atom (Na#2 and Na#1) by ±0.02 Å along three axes. The other force constants began as the perfect supercell's in r²SCAN, with guessed springs for new bonds. Those that a local mode needs were then calculated, by further moves along it, until at least 95% of it lay along calculated moves. That analysis is by our own code. To compare methods, r²SCAN, the screened hybrid HSE06 and the GGAs PBEsol and RPBE were each set to relax the defect in a cell of 64 sites with one k-point, and to move it there along the highest of those modes, up to three (only the highest of a degenerate set), allowing for a small change in their shape. All keep that one lattice. Each method's own would change its values. There is no dispersion term, spin–orbit coupling, temperature or zero-point expansion of the lattice.", "lab_check": "For modes of heavier atoms, r²SCAN passed a check against 45 measured lines in semiconductors, with none in an oxide. It found no mode for one. Its harmonic values of the rest were 2.0% off on average and 9% at worst, and its changes between defects in one host were 8% off, with the right sign in 269 of the 270 that were over 3%. HSE06 was about 2% off, and PBEsol and RPBE 3 to 4% too low. Over both H and heavier atoms, 45 isotope shifts were 4.6% off. Most of the measured lines were read in abstracts, reviews and tables, and no mode in a gap of the host's bands was among them.", "known_error": "No larger cell was tried in this host. In silicon, a cell of this size with this k-mesh mostly gave wavenumbers up to 3% lower than one of 216 sites, and another structure for H beside Pt or Ag. Harder PAW files at 950 eV changed 115 defects' modes by 0.5% on average and 7% at most. Moving every atom changed three defects' by at most 0.2%. A mode near a band's edge can count as local in one cell and not in another, and one can be missed if it's weakly localised, above all in a gap, or if it lies mostly on a displaced neighbour. Under 1,000 cm⁻¹ HSE06's values, which come from its forces, are now and then rough. ", "definitions": "A local mode here lies outside the perfect crystal's phonon bands (over 1% above their top, or in a gap and 2.5% clear of them), and has at least 30% of its kinetic energy on the light atoms and their neighbours. The defect's other atoms may have modes of their own, which are given apart, and only where they were calculated and lie over 2% above the bands. The point group is that of the atoms within about 3 Å of the defect, to 0.05 Å. Modes that it makes degenerate are given as one, at their mean, since the cell's shape and its k-points can split them, and can lower the point group too. Wavenumbers are harmonic unless they're called anharmonic, and are for each element's commonest isotope. Whether a mode shows in infrared absorption or Raman scattering isn't calculated. A light atom's force constants and own wavenumbers are with every other atom held, along its three principal axes, and aren't lines of a spectrum. Its quartiles are those of the wavenumbers among which its kinetic energy along that axis is shared once all atoms move. Inside the host's bands these are rough, since they rest mostly on the perfect crystal's force constants, and are no sharp lines. A small v is a vacancy.", "notes": ["The calculated moves show that the defect has a further mode above the host's bands. It has no value here, as it lies mostly on other atoms, or wasn't calculated in full.", "RPBE has no values, as by our test it relaxed to another structure, or put the unpaired electrons elsewhere."], "structure_in_r²SCAN": {"shape": "One Na lies between the sites, with 6 Te at 3.11 to 3.67 Å and 2 Cd at 3.39 Å. One Na lies between the sites, with 6 Te at 2.98 to 3.63 Å and 3 Cd at 3.22 to 3.29 Å. A 4-fold site of Cd is empty, 2.58 Å from the Na and 2.16 Å from the Na. A 4-fold site of Cd is empty, 2.58 Å from the Na and 6.50 Å from the Na. The two empty sites are 4.64 Å apart. Those two atoms are 4.06 Å apart. Of the host's other atoms, these have drawn together: Te–Te from 4.64 to 2.80 Å. Of the host's other atoms, these have drawn apart: Cd–Te from 2.84 to 4.24 Å.", "point_group": "Cs", "atoms_Å": {"Na#1": "0.000 0.000 0.000", "Na#2": "0.150 -2.865 2.866", "Te#3": "-2.780 -3.231 3.232", "Te#4": "0.516 -3.234 -0.112", "Te#5": "0.516 0.113 3.235", "Te#6": "-2.979 0.629 -0.627", "Cd#7": "2.183 -1.449 4.925", "Cd#8": "2.183 -4.923 1.451", "Te#9": "0.492 0.012 -3.195", "Te#10": "0.492 3.196 -0.011", "Cd#11": "-1.338 -4.939 4.941", "Cd#12": "2.235 -1.744 -1.851", "Cd#13": "2.235 1.853 1.745", "Te#14": "3.722 -3.248 3.249", "Te#15": "0.508 -3.276 6.460", "Te#16": "0.508 -6.458 3.277", "Te#17": "3.668 -0.024 0.025", "Te#18": "-2.795 2.603 -2.602", "Te#19": "-2.833 -6.621 6.623", "Te#20": "3.890 3.339 3.424", "Te#21": "3.891 -3.422 -3.337", "Cd#22": "-0.720 -7.899 7.901"}, "largest_force_left_eV/Å": 0.006}, "electrons_in_r²SCAN": {"net_spin_μB": 0, "least_gap_within_one_spin_at_the_k_point_eV": 1.44, "energies_of_other_net_spins_above_it_unrelaxed_with_64_sites_and_one_k_point_eV": {"2 μB": 1.55}}, "top_of_the_host's_phonon_bands_in_r²SCAN": "158 cm⁻¹, from the force constants of a perfect cell of 216 sites. Those lack the long-range field of the longest longitudinal optical waves, which may lie higher, or in a gap. Without that field a gap among the optical bands can also close, and a mode in it then isn't listed.", "local_modes": [{"r²SCAN_wavenumber_cm⁻¹": 196, "degeneracy": 1, "lies": "24% above the host's phonon bands", "motion": "It mainly stretches Te#3–Na#2.", "shares_of_its_kinetic_energy": {"Na#2": 0.78, "Te#3": 0.12, "Cd#11": 0.03}, "moves_for_a_longest_of_1": {"Na#2": "0.87 0.34 -0.35", "Te#3": "-0.17 0.01 -0.01", "Te#4": "0.00 0.00 0.05", "Te#5": "0.00 -0.05 0.00", "Cd#7": "-0.03 -0.02 -0.05", "Cd#8": "-0.03 0.05 0.02", "Cd#11": "-0.01 -0.06 0.06"}, "changes_of_bonds_with_those_moves": {"Na#2–Te#3": 1.11, "Na#2–Te#5": -0.45, "Na#2–Te#4": -0.46, "Na#2–Cd#8": -0.54, "Na#2–Cd#7": -0.53, "Na#2–Cd#11": 0.91, "Na#2–Te#14": -0.79, "Na#2–Te#15": 0.3, "Na#2–Te#16": 0.29}, "direction_of_Na#2's_move": "25° from a ⟨111⟩ direction", "by_method_with_64_sites_and_one_k_point_cm⁻¹": {"r²SCAN": 196, "HSE06": 200, "PBEsol": 191}, "methods'_range_as_%_of_their_mean": 4.4}, {"r²SCAN_wavenumber_cm⁻¹": 188, "degeneracy": 1, "lies": "19% above the host's phonon bands", "shares_of_its_kinetic_energy": {"Na#2": 0.73, "Te#5": 0.06, "Te#4": 0.06, "Cd#8": 0.05, "Cd#7": 0.04}, "moves_for_a_longest_of_1": {"Na#1": "0.00 -0.06 -0.06", "Na#2": "-0.01 -0.71 -0.70", "Te#4": "0.01 0.00 0.12", "Te#5": "-0.01 0.12 0.00", "Cd#7": "0.08 0.02 0.07", "Cd#8": "-0.08 0.07 0.02"}, "changes_of_bonds_with_those_moves": {"Na#2–Te#5": 0.91, "Na#2–Te#4": -0.9, "Na#2–Cd#8": -0.87, "Na#2–Cd#7": 0.87, "Na#2–Te#15": 0.62, "Na#2–Te#16": -0.62}, "direction_of_Na#2's_move": "0° from a ⟨110⟩ direction", "by_method_with_64_sites_and_one_k_point_cm⁻¹": {"r²SCAN": 188, "HSE06": 189, "PBEsol": 180}, "methods'_range_as_%_of_their_mean": 5.1}, {"r²SCAN_wavenumber_cm⁻¹": 168, "degeneracy": 1, "lies": "6% above the host's phonon bands, but so near them that the longest longitudinal optical waves, which the cell lacks, may reach it", "motion": "It's mostly a motion of other atoms, with under a tenth of its kinetic energy on Na#2 and Na#1.", "shares_of_its_kinetic_energy": {"Te#6": 0.45, "Te#18": 0.42, "Na#1": 0.07}, "moves_for_a_longest_of_1": {"Na#1": "0.90 -0.19 0.18", "Te#6": "-0.03 0.71 -0.71", "Cd#12": "-0.10 0.09 0.08", "Cd#13": "-0.09 -0.08 -0.09", "Te#18": "0.01 -0.68 0.68", "Te#20": "0.06 0.06 0.05", "Te#21": "0.06 -0.05 -0.06"}, "changes_of_bonds_with_those_moves": {"Na#1–Te#6": 1.25, "Na#1–Te#4": -0.35, "Na#1–Te#5": -0.34, "Na#1–Cd#12": -0.75, "Na#1–Cd#13": -0.73, "Na#1–Te#17": -0.9}, "by_method_with_64_sites_and_one_k_point_cm⁻¹": {"r²SCAN": 170, "HSE06": 180, "PBEsol": 170}, "methods'_range_as_%_of_their_mean": 6.0}, {"r²SCAN_wavenumber_cm⁻¹": 165, "degeneracy": 1, "lies": "4% above the host's phonon bands, but so near them that the longest longitudinal optical waves, which the cell lacks, may reach it", "motion": "It's mostly a motion of other atoms, with under a tenth of its kinetic energy on Na#2 and Na#1.", "shares_of_its_kinetic_energy": {"Cd#22": 0.15, "Cd#12": 0.1, "Te#19": 0.1, "Na#1": 0.09, "Cd#13": 0.09, "Te#21": 0.06, "Te#20": 0.05, "Te#6": 0.04, "Te#18": 0.03, "Cd#11": 0.02}, "moves_for_a_longest_of_1": {"Na#1": "-0.97 0.21 -0.14", "Na#2": "0.03 0.13 -0.14", "Te#3": "-0.03 0.05 -0.06", "Te#4": "-0.03 -0.04 0.05", "Te#5": "-0.03 -0.05 0.02", "Te#6": "0.20 0.14 -0.14", "Cd#7": "0.12 0.06 0.11", "Cd#8": "0.12 -0.10 -0.07", "Te#9": "-0.10 0.09 -0.06", "Te#10": "-0.10 0.04 -0.07", "Cd#11": "-0.10 -0.14 0.14", "Cd#12": "0.33 -0.29 -0.19", "Cd#13": "0.30 0.17 0.26", "Te#14": "-0.03 0.03 -0.03", "Te#18": "-0.01 -0.17 0.17", "Te#19": "0.41 -0.10 0.09", "Te#20": "-0.23 -0.16 -0.14", "Te#21": "-0.25 0.15 0.18", "Cd#22": "-0.49 0.21 -0.22"}, "changes_of_bonds_with_those_moves": {"Na#2–Te#5": -0.16, "Na#2–Te#4": -0.17, "Na#2–Cd#8": 0.18, "Na#2–Cd#7": 0.18, "Na#2–Cd#11": 0.4, "Na#2–Te#15": 0.15, "Na#2–Te#16": 0.14, "Na#1–Te#6": -1.13, "Na#1–Te#4": 0.39, "Na#1–Te#5": 0.31, "Na#1–Cd#12": 1.14, "Na#1–Cd#13": 1.02, "Na#1–Te#17": 0.96}}, {"r²SCAN_wavenumber_cm⁻¹": 164, "degeneracy": 1, "lies": "4% above the host's phonon bands, but so near them that the longest longitudinal optical waves, which the cell lacks, may reach it", "shares_of_its_kinetic_energy": {"Cd#13": 0.21, "Cd#12": 0.21, "Na#1": 0.16, "Te#20": 0.1, "Te#21": 0.1, "Te#9": 0.06, "Te#10": 0.06}, "moves_for_a_longest_of_1": {"Na#1": "-0.01 0.72 0.70", "Na#2": "0.00 -0.07 -0.05", "Te#4": "-0.04 -0.10 0.06", "Te#5": "0.04 0.05 -0.10", "Te#9": "-0.10 0.13 -0.20", "Te#10": "0.10 -0.20 0.13", "Cd#12": "0.37 -0.32 -0.17", "Cd#13": "-0.38 -0.17 -0.32", "Te#17": "0.00 0.05 0.05", "Te#20": "0.23 0.18 0.18", "Te#21": "-0.23 0.18 0.18", "Cd#22": "0.03 -0.05 -0.03"}, "changes_of_bonds_with_those_moves": {"Na#2–Te#5": 0.12, "Na#2–Te#4": -0.11, "Na#1–Te#9": 0.87, "Na#1–Te#10": -0.88, "Na#1–Te#4": 0.83, "Na#1–Te#5": -0.8, "Na#1–Cd#12": 1.26, "Na#1–Cd#13": -1.24}}, {"r²SCAN_wavenumber_cm⁻¹": 163, "degeneracy": 1, "lies": "3% above the host's phonon bands, but so near them that the longest longitudinal optical waves, which the cell lacks, may reach it", "shares_of_its_kinetic_energy": {"Na#1": 0.1, "Cd#13": 0.06, "Cd#22": 0.06, "Cd#7": 0.06, "Cd#8": 0.06, "Te#19": 0.05, "Cd#12": 0.04, "Te#6": 0.04, "Te#20": 0.04, "Te#21": 0.03, "Te#18": 0.02, "Te#10": 0.02, "Cd#11": 0.02}, "moves_for_a_longest_of_1": {"Na#1": "0.97 -0.14 0.21", "Na#2": "0.03 0.20 -0.20", "Te#3": "-0.07 0.06 -0.07", "Te#4": "-0.04 0.06 -0.05", "Te#5": "-0.03 0.06 -0.08", "Te#6": "-0.22 -0.11 0.12", "Cd#7": "0.21 0.16 0.22", "Cd#8": "0.22 -0.21 -0.16", "Te#9": "-0.03 -0.15 0.06", "Te#10": "-0.03 -0.08 0.17", "Cd#11": "-0.06 -0.14 0.13", "Cd#12": "-0.18 0.21 0.12", "Cd#13": "-0.22 -0.14 -0.24", "Te#18": "0.00 0.14 -0.14", "Te#19": "0.29 -0.05 0.05", "Te#20": "0.12 0.16 0.17", "Te#21": "0.09 -0.16 -0.13", "Cd#22": "-0.30 0.13 -0.14"}, "changes_of_bonds_with_those_moves": {"Na#2–Te#3": 0.13, "Na#2–Te#5": -0.13, "Na#2–Te#4": -0.14, "Na#2–Cd#8": 0.36, "Na#2–Cd#7": 0.37, "Na#2–Cd#11": 0.46, "Na#2–Te#15": 0.23, "Na#2–Te#16": 0.22, "Na#1–Te#6": 1.16, "Na#1–Te#4": -0.35, "Na#1–Te#5": -0.44, "Na#1–Cd#12": -0.88, "Na#1–Cd#13": -1.01, "Na#1–Te#17": -1.0}}], "modes_above_the_bands_on_the_defect's_other_atoms": [{"r²SCAN_wavenumber_cm⁻¹": 162, "atom_with_the_largest_share": "Cd (16%), 7.2 Å from the nearest light atom, with Te at 2.75 Å, Te at 2.75 Å and Te at 2.78 Å"}], "light_atoms_in_r²SCAN": [{"atom": "Na#2", "neighbours_Å": {"Te#3": 2.975, "Te#5": 3.023, "Te#4": 3.023, "Cd#8": 3.221, "Cd#7": 3.221, "Cd#11": 3.289, "Te#14": 3.612, "Te#15": 3.634, "Te#16": 3.635}, "principal_axes": [{"axis": "0.86 0.35 -0.36", "force_constant_eV/Å²": 2.78, "own_wavenumber_cm⁻¹": 181, "quartiles_cm⁻¹": [200, 200, 200]}, {"axis": "0.00 0.71 0.71", "force_constant_eV/Å²": 2.55, "own_wavenumber_cm⁻¹": 174, "quartiles_cm⁻¹": [160, 190, 190]}, {"axis": "-0.50 0.61 -0.61", "force_constant_eV/Å²": 1.11, "own_wavenumber_cm⁻¹": 115, "quartiles_cm⁻¹": [90, 120, 140]}]}, {"atom": "Na#1", "neighbours_Å": {"Te#6": 3.109, "Te#9": 3.233, "Te#10": 3.234, "Te#4": 3.277, "Te#5": 3.278, "Cd#12": 3.386, "Cd#13": 3.387, "Te#17": 3.669}, "principal_axes": [{"axis": "-0.91 0.30 -0.28", "force_constant_eV/Å²": 1.77, "own_wavenumber_cm⁻¹": 145, "quartiles_cm⁻¹": [140, 150, 160]}, {"axis": "0.01 0.71 0.71", "force_constant_eV/Å²": 1.62, "own_wavenumber_cm⁻¹": 138, "quartiles_cm⁻¹": [130, 140, 150]}, {"axis": "0.41 0.64 -0.65", "force_constant_eV/Å²": 0.99, "own_wavenumber_cm⁻¹": 108, "quartiles_cm⁻¹": [100, 100, 120]}]}], "bonds_by_method_with_64_sites_and_one_k_point_Å": {"mean from Na#2 to Te#3, Te#5 and Te#4": {"r²SCAN": 3.007, "HSE06": 2.986, "PBEsol": 3.009}, "mean from Na#1 to Te#6 and Te#9": {"r²SCAN": 3.174, "HSE06": 3.17, "PBEsol": 3.195}}, "host_crystal": {"primitive_cell_Å": ["3.2787 -3.2787 0.0000", "-3.2787 0.0000 -3.2787", "3.2787 3.2787 0.0000"], "supercell_matrices": {"64 sites": [[-2, -4, -2], [-2, 0, 2], [-2, 0, -2]]}}, "run_times": ["r²SCAN relaxation, force constants and local modes, in VASP, in the small cell, on a 2×2×2 k-mesh (64 atoms): 28,935 s on 32 vCPUs (Intel Xeon).", "r²SCAN relaxation and displacements, in VASP, in the small cell (64 atoms): 1,176 s on 32 vCPUs (Intel Xeon).", "HSE06 relaxation and displacements, in VASP, in the small cell (64 atoms): 4,383 s on 32 vCPUs (AMD EPYC).", "PBEsol relaxation and displacements, in VASP, in the small cell (64 atoms): 945 s on 32 vCPUs (AMD EPYC).", "RPBE relaxation and displacements, in VASP, in the small cell (64 atoms): 690 s on 32 vCPUs (AMD EPYC).", "r²SCAN single point at another spin, in VASP, in the small cell (64 atoms): 232 s on 32 vCPUs (Intel Xeon)."]}